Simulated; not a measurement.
{"material": "amorphous Al₂Sr₂O₅ on 4H-SiC", "family": "amorphous insulators on GaN and silicon carbide", "design": {"channel": "4H-SiC", "host": "Sr", "guest": "Al", "share": 0.5, "nitrogen": 0}, "what": "one cell of amorphous Al₂Sr₂O₅", "formula": "Al24Sr24O60", "method": "Quenched from the melt with the learned potential PET-MAD, which also gave the vibrations, and relaxed with its cell in r²SCAN (our DFT code). The gap with vibrations is from one snapshot, so its difference from the gap at rest is noisy. A gap is at Γ. It passes over one filled level for every 20 anions, and up to as many empty ones that are spread over fewer than ten atoms. Our DFT code is version 0.2.0, and VASP is version 6.6.1, in our patched build r10. PET-MAD gives forces in two ways, as the gradient of its energy and by a quicker direct prediction, which needn't agree with it. This cell was quenched with the gradient, and the glasses in the method's own check against measurements with the direct forces. The optical permittivity is from r²SCAN in VASP.", "check_against_measurements": {"summary": "Barriers for holes were compared with 18 photoemission values from three groups, mostly of simple oxides on GaN. A change of insulator within one group's values was 0.63 eV off, against 1.03 eV for predicting no change, but among the metal oxides alone it was hardly better than predicting no change. Barriers for electrons failed the same check (1.6 eV off, no better than no change), and oxynitrides, the interface's own dipole and the other properties are unchecked.", "properties": {"barrier for holes": {"bar": "missed, with an error in a change of 0.63 eV, where 0.5 was allowed and predicting no change gives 1.03", "least_change_taken_as_resolved": "0.65 eV"}}, "failed": {"barrier for electrons": "an error in a change of 1.63 eV, against a bar of 0.50 and 1.60 for predicting no change"}}, "known_limit": "Against 12 measured cases on GaN and SiC, ten of this method's conduction edges were within about 0.8 eV, as often high as low. MgO's was about 3 eV too low, and that of an oxide of Al and Ti 1.5 eV too high. So a change in the barrier for electrons between insulators was no better than predicting none.", "caveats": ["By our own rule, a cell is partly crystallised if its cations' strongest Bragg peak is over half a perfect crystal's. Glassy ones have 0.15 to 0.4 of it, and some lie between.", "The hybrid's gaps of these glasses can miss those of real films by about 2 eV either way. Silica's is 9.9 eV against a measured 8.9 (Afanas'ev and Stesmans, 2000), and MgO's barriers on GaN are 2.3 eV for holes and 0.1 for electrons, against a measured 1.2 and 2.8 (Supardan and colleagues, 2019)."], "quench_ps": 13.8, "partly_crystallised": false, "density_g_cm3": 3.752, "optical_permittivity_zz": 2.872, "gap_ev": {"r2scan": 3.788, "hse06": 4.789, "dielectric_dependent_pbe0": 6.428, "dielectric_dependent_pbe0_with_vibrations": 6.276}, "cations": {"Al": {"anions_around": 4.0, "median_bond_angstrom": 1.77}, "Sr": {"anions_around": 5.833, "median_bond_angstrom": 2.533}}, "largest_force_left_ev_angstrom": 0.038, "structure_from_learned_potential": {"lattice_angstrom": [[11.85, 0.0, 0.0], [0.0, 11.85, 0.0], [0.0, 0.0, 11.85]], "sites_fractional": [["Sr", 0.8691, 0.935, 0.7903], ["O", 0.9896, 0.8207, 0.2678], ["O", 0.3795, 0.9101, 0.7882], ["Sr", 0.1565, 0.6991, 0.2146], ["Al", 0.385, 0.649, 0.2788], ["Sr", 0.0689, 0.155, 0.0209], ["O", 0.7979, 0.7299, 0.8398], ["Al", 0.312, 0.654, 0.0013], ["Al", 0.5936, 0.2582, 0.109], ["O", 0.8755, 0.252, 0.9977], ["Al", 0.1225, 0.2831, 0.3594], ["O", 0.5754, 0.6932, 0.7211], ["Sr", 0.0421, 0.7766, 0.5938], ["Al", 0.0282, 0.9116, 0.1519], ["Al", 0.3423, 0.8638, 0.4682], ["Al", 0.3957, 0.2118, 0.0188], ["Sr", 0.581, 0.196, 0.8314], ["Sr", 0.2057, 0.0064, 0.76], ["Al", 0.1049, 0.5102, 0.6946], ["O", 0.6204, 0.3965, 0.8103], ["O", 0.2796, 0.5503, 0.3021], ["O", 0.7902, 0.5067, 0.7724], ["O", 0.4502, 0.3092, 0.1319], ["Sr", 0.6386, 0.9781, 0.0602], ["O", 0.0303, 0.4055, 0.6258], ["O", 0.1738, 0.705, 0.9817], ["Al", 0.2417, 0.3057, 0.8242], ["O", 0.7939, 0.2562, 0.7499], ["O", 0.2975, 0.1213, 0.0847], ["O", 0.3947, 0.7046, 0.8907], ["O", 0.6685, 0.3724, 0.0449], ["O", 0.7644, 0.0764, 0.4036], ["O", 0.3803, 0.2738, 0.8845], ["O", 0.3352, 0.0089, 0.4334], ["Sr", 0.8502, 0.6865, 0.0458], ["O", 0.9886, 0.8391, 0.0264], ["Sr", 0.2511, 0.482, 0.4824], ["O", 0.7442, 0.0706, 0.895], ["O", 0.7826, 0.8384, 0.4279], ["Al", 0.7118, 0.4781, 0.906], ["O", 0.5343, 0.1514, 0.0215], ["Sr", 0.3929, 0.1225, 0.2793], ["O", 0.0107, 0.5908, 0.7822], ["Sr", 0.0188, 0.2095, 0.6429], ["Al", 0.273, 0.9706, 0.068], ["Sr", 0.4364, 0.5005, 0.8056], ["O", 0.5216, 0.5945, 0.2872], ["Sr", 0.5736, 0.4604, 0.4355], ["O", 0.8596, 0.6718, 0.6129], ["Al", 0.4371, 0.8479, 0.9089], ["O", 0.4055, 0.9142, 0.0363], ["O", 0.0865, 0.2885, 0.2098], ["Al", 0.8463, 0.1763, 0.8709], ["O", 0.6315, 0.5987, 0.941], ["O", 0.8403, 0.4899, 0.9877], ["Sr", 0.2963, 0.7351, 0.7011], ["O", 0.8697, 0.3856, 0.2081], ["O", 0.268, 0.2831, 0.3842], ["O", 0.747, 0.9805, 0.6231], ["O", 0.0637, 0.5293, 0.1465], ["O", 0.0756, 0.8407, 0.7861], ["O", 0.9796, 0.0439, 0.1745], ["Al", 0.8211, 0.3679, 0.0695], ["O", 0.1599, 0.3121, 0.9463], ["O", 0.5506, 0.2021, 0.4049], ["O", 0.1608, 0.6111, 0.6031], ["Sr", 0.5567, 0.9291, 0.6854], ["O", 0.7547, 0.7825, 0.1954], ["Al", 0.7795, 0.7013, 0.4946], ["Al", 0.5266, 0.6725, 0.5842], ["Al", 0.8705, 0.6275, 0.7547], ["Sr", 0.5836, 0.8047, 0.3235], ["O", 0.1776, 0.9588, 0.9548], ["O", 0.0436, 0.1818, 0.4285], ["Al", 0.6451, 0.7158, 0.8479], ["Sr", 0.6839, 0.1768, 0.5678], ["O", 0.9726, 0.1121, 0.824], ["Al", 0.0116, 0.422, 0.2288], ["O", 0.7221, 0.3887, 0.563], ["Al", 0.7346, 0.3871, 0.7086], ["O", 0.059, 0.4226, 0.372], ["O", 0.3644, 0.6826, 0.1353], ["O", 0.8605, 0.646, 0.3811], ["Al", 0.8213, 0.968, 0.4972], ["Sr", 0.9059, 0.475, 0.4909], ["O", 0.6412, 0.6571, 0.492], ["Al", 0.6394, 0.1131, 0.3236], ["O", 0.9643, 0.9595, 0.528], ["O", 0.6846, 0.1962, 0.2058], ["Sr", 0.5172, 0.5265, 0.0968], ["O", 0.5895, 0.844, 0.9004], ["O", 0.456, 0.8029, 0.5517], ["Sr", 0.26, 0.3995, 0.1589], ["O", 0.3587, 0.7759, 0.3492], ["Sr", 0.3661, 0.1749, 0.5514], ["O", 0.2193, 0.2078, 0.7118], ["O", 0.2193, 0.8573, 0.5512], ["O", 0.3298, 0.5079, 0.9947], ["Al", 0.1041, 0.8284, 0.9309], ["Sr", 0.0859, 0.4984, 0.9489], ["Al", 0.8538, 0.7752, 0.3034], ["O", 0.5197, 0.1252, 0.6611], ["O", 0.2254, 0.4487, 0.7663], ["O", 0.4418, 0.5501, 0.5785], ["Sr", 0.1139, 0.9911, 0.3927], ["O", 0.5686, 0.9999, 0.263], ["O", 0.1803, 0.9164, 0.1761], ["Sr", 0.8905, 0.1815, 0.2705]]}, "structure_after_r2scan": {"lattice_angstrom": [[11.56, 0.183, -0.512], [0.183, 11.998, -0.179], [-0.512, -0.179, 11.869]], "sites_fractional": [["Sr", 0.8754, 0.9275, 0.782], ["O", 0.9802, 0.8267, 0.2591], ["O", 0.3719, 0.9254, 0.8007], ["Sr", 0.1647, 0.7127, 0.2371], ["Al", 0.4148, 0.6299, 0.2785], ["Sr", 0.0733, 0.162, 0.0336], ["O", 0.7978, 0.7276, 0.8471], ["Al", 0.3315, 0.6604, 0.0096], ["Al", 0.5975, 0.2341, 0.1188], ["O", 0.8797, 0.2489, 0.9886], ["Al", 0.1392, 0.2976, 0.3693], ["O", 0.5702, 0.7158, 0.7236], ["Sr", 0.0358, 0.77, 0.5705], ["Al", 0.0142, 0.9125, 0.1437], ["Al", 0.3391, 0.8468, 0.4461], ["Al", 0.3993, 0.1836, 0.0281], ["Sr", 0.5779, 0.2084, 0.8444], ["Sr", 0.1784, 0.0193, 0.7844], ["Al", 0.0968, 0.5089, 0.6989], ["O", 0.6236, 0.4003, 0.7939], ["O", 0.289, 0.5573, 0.2926], ["O", 0.7874, 0.5158, 0.7547], ["O", 0.4532, 0.2801, 0.1438], ["Sr", 0.7217, 0.9958, 0.0565], ["O", 0.0088, 0.4147, 0.6213], ["O", 0.1857, 0.7111, 0.0049], ["Al", 0.2365, 0.303, 0.8383], ["O", 0.8053, 0.2589, 0.7415], ["O", 0.2974, 0.1086, 0.0952], ["O", 0.3886, 0.7144, 0.8907], ["O", 0.6616, 0.3389, 0.0501], ["O", 0.7825, 0.0869, 0.4163], ["O", 0.3752, 0.2518, 0.8988], ["O", 0.3199, 0.9962, 0.4435], ["Sr", 0.8694, 0.6723, 0.0567], ["O", 0.9824, 0.8343, 0.0153], ["Sr", 0.2488, 0.5145, 0.4785], ["O", 0.7523, 0.072, 0.8747], ["O", 0.7948, 0.8492, 0.426], ["Al", 0.712, 0.4976, 0.8774], ["O", 0.5436, 0.1265, 0.0234], ["Sr", 0.3904, 0.1264, 0.3031], ["O", 0.0093, 0.589, 0.7929], ["Sr", 0.0035, 0.2178, 0.6358], ["Al", 0.2644, 0.9641, 0.0824], ["Sr", 0.4306, 0.5154, 0.7979], ["O", 0.5301, 0.5338, 0.2887], ["Sr", 0.5382, 0.4176, 0.4427], ["O", 0.856, 0.6887, 0.6126], ["Al", 0.4356, 0.8562, 0.919], ["O", 0.3928, 0.894, 0.0539], ["O", 0.1058, 0.2973, 0.2164], ["Al", 0.8551, 0.1744, 0.859], ["O", 0.6203, 0.6022, 0.9268], ["O", 0.82, 0.4824, 0.987], ["Sr", 0.2918, 0.7533, 0.7034], ["O", 0.8749, 0.3791, 0.2002], ["O", 0.2877, 0.3072, 0.4118], ["O", 0.7418, 0.9764, 0.6193], ["O", 0.0492, 0.5413, 0.149], ["O", 0.087, 0.8305, 0.7833], ["O", 0.9422, 0.0397, 0.1499], ["Al", 0.8137, 0.3584, 0.0599], ["O", 0.1629, 0.316, 0.9616], ["O", 0.5634, 0.211, 0.3998], ["O", 0.1576, 0.6109, 0.6225], ["Sr", 0.5454, 0.9371, 0.6893], ["O", 0.7513, 0.7915, 0.1763], ["Al", 0.7671, 0.7161, 0.4867], ["Al", 0.5211, 0.6799, 0.5838], ["Al", 0.8682, 0.6359, 0.75], ["Sr", 0.5422, 0.8307, 0.2081], ["O", 0.1625, 0.9563, 0.9665], ["O", 0.0739, 0.1883, 0.43], ["Al", 0.6425, 0.7276, 0.8559], ["Sr", 0.6736, 0.1704, 0.5779], ["O", 0.9835, 0.1068, 0.8219], ["Al", 0.0168, 0.4279, 0.2262], ["O", 0.7204, 0.3776, 0.5525], ["Al", 0.7407, 0.3871, 0.6973], ["O", 0.0596, 0.4307, 0.375], ["O", 0.419, 0.6736, 0.1363], ["O", 0.8514, 0.6563, 0.3766], ["Al", 0.8273, 0.9736, 0.5055], ["Sr", 0.882, 0.4758, 0.4698], ["O", 0.6305, 0.6711, 0.4934], ["Al", 0.6508, 0.1138, 0.3286], ["O", 0.976, 0.9727, 0.5518], ["O", 0.7038, 0.1735, 0.2096], ["Sr", 0.5475, 0.5078, 0.0951], ["O", 0.5913, 0.8507, 0.9231], ["O", 0.4282, 0.8028, 0.5652], ["Sr", 0.2796, 0.3987, 0.1552], ["O", 0.3954, 0.7673, 0.3347], ["Sr", 0.3271, 0.171, 0.5723], ["O", 0.2004, 0.2079, 0.7234], ["O", 0.1955, 0.8018, 0.4562], ["O", 0.3387, 0.5139, 0.9954], ["Al", 0.1053, 0.8213, 0.933], ["Sr", 0.108, 0.5095, 0.956], ["Al", 0.8448, 0.7833, 0.2989], ["O", 0.5073, 0.1357, 0.6661], ["O", 0.219, 0.4396, 0.7766], ["O", 0.4376, 0.5583, 0.5856], ["Sr", 0.1069, 0.9831, 0.3937], ["O", 0.5603, 0.0121, 0.2728], ["O", 0.1693, 0.9262, 0.1865], ["Sr", 0.9032, 0.1865, 0.2782]]}, "run_times": ["r²SCAN and HSE06 on the channel's crystal in our DFT code (8 atoms): 8 s on 16 vCPUs (Intel Xeon).", "melt and quench of the insulator on the channel with PET-MAD, 10 runs (288 atoms): 897 to 3,015 s each on 16 vCPUs (AMD EPYC, Intel Xeon).", "r²SCAN relaxation of the stack in our DFT code, 10 runs (384 atoms): 194 to 441 s each on 16 vCPUs (AMD EPYC, Intel Xeon).", "melt, quench and vibrations of the glass with PET-MAD, on its energy's gradient, 6 runs (108 atoms): 2,146 to 4,028 s each on 4 vCPUs (AMD EPYC, Intel Xeon).", "r²SCAN relaxation of the glass in our DFT code, 6 runs (108 atoms): 80 to 471 s each on 16 vCPUs (AMD EPYC, Intel Xeon).", "levels of the glass in our DFT code, once with HSE06 and twice with dielectric-dependent PBE0, 6 runs (108 atoms): 180 to 767 s each on 16 vCPUs (AMD EPYC, Intel Xeon)."]}